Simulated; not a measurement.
{"formula": "La2YbH8", "space_group": "Immm", "property": "Bader charges", "method": {"name": "r²SCAN, with Bader's analysis of the density", "program": "our DFT code", "known_error": "In our tests on over 100 crystals, our DFT code's and VASP's mean charges of an element differed by 0.01 e in the median, and by about 0.3 e at most, in perchlorates, where our DFT code's match a calculation with all the electrons."}, "notes": ["Sites are numbered by element in the order of the structure's list, and are given only where an element's atoms differ by 0.05 e or more.", "A Bader charge is not an oxidation state: in a salt it's usually smaller, and in an alloy it also counts how the atoms share the space.", "Our own script averages the atoms' charges, and gives any maximum of the density on a bond between two like atoms of a non-metal or metalloid to those atoms.", "Electrons between the atoms, as in an electride, count as an atom's unless the density has a maximum there.", "The values leave out spin–orbit coupling.", "The remaining notes are on the crystal's structure and ground state.", "r²SCAN binds trivalent Yb too weakly, by about 0.6 eV for each Yb atom beyond its usual error, and divalent YbCl₂ by 0.4, in our tests against measurement."], "caution": "The crystal's structure or ground state is in some doubt; see the notes after the results.", "structure": {"cell": {"a": 3.975, "b": 5.31, "c": 11.826}, "sites": [["La", "4i", 0, 0, 0.3262], ["Yb", "2a", 0, 0, 0], ["H", "4h", 0, 0.2455, 0.5], ["H", "4j", 0.5, 0, 0.1869], ["H", "8l", 0, 0.2598, 0.147]], "relaxed_in": "r²SCAN", "starting_structure": "a guess, made by putting other elements into another crystal's structure, and relaxing or resizing it with learned potentials"}, "values": {"mean_charges_e": {"La": 1.81, "Yb": 1.59, "H": -0.65}, "charges_of_unlike_sites_e": {"H1": -0.68, "H2": -0.6, "H3": -0.66}, "mean_basin_volumes_Å3": {"La": 19.9, "Yb": 15.9, "H": 8.6}}, "ground_state": {"method": "r²SCAN", "program": "our DFT code", "energy_above_hull_meV_per_atom": 0, "magnetic_order": "ferromagnetic", "kind_of_order_is_decided_in_this_method": false}, "notes_on_the_results": {"notes": ["The remaining notes are on the crystal's structure and ground state.", "The magnetic order is undecided, since the lowest states are too close to rank with confidence. DFT often gives a metal weak moments that the real one lacks, so this one's may not be real.", "r²SCAN puts ytterbium's filled 4f states too high, which often closes a gap, and then makes its magnetic order unreliable. In that functional the crystal's electrons nearly fill whole bands, so the real one may well be a semiconductor.", "Spin–orbit coupling takes the ground state's density of states at the Fermi level from 0.35 to 0.63 per eV per atom. So large a change may come from a sharp peak, and is then unreliable.", "Its moment on Yb probably comes from its 4f states lying too high, since divalent Yb has none."]}, "run_times": {"this_property": ["Our DFT code, r²SCAN single point with Bader charges (11 atoms, 960 k-points, spin-polarised): 57 s on 16 vCPUs (Intel Xeon)."]}}